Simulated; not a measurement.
{"formula": "C16H13ClN2O3", "space_group": "Cc", "property": "spin–orbit splittings at the band edges", "method": {"name": "r²SCAN with spin–orbit coupling", "program": "dft", "known_error": "In our tests on 11 semiconductors with no atom heavier than tellurium, r²SCAN's split-off energies were typically 5% under the measured ones (in Carrier and Wei, arXiv:cond-mat/0403409), while its gaps are usually too narrow, and its spin splittings have had only one test against measurement (Sakano et al., arXiv:1205.3005)."}, "notes": ["The bands, and so the gap, were made self-consistent with spin–orbit coupling, with no atom moved.", "Coordinates of k are in the reciprocal axes of the conventional cell.", "The remaining notes are on the crystal's structure and ground state.", "In a crystal of molecules, the gap in r²SCAN+rVV10 was typically 35 to 45% narrower than by G₀W₀ in our tests."], "structure": {"cell": {"a": 24.355, "b": 4.607, "c": 12.33, "beta": 99.74}, "sites": [["C", "4a", 0, 0.0107, 0], ["C", "4a", 0.0362, 0.1473, 0.4509], ["C", "4a", 0.0465, 0.2518, 0.6319], ["C", "4a", 0.065, 0.3798, 0.7329], ["C", "4a", 0.0678, 0.3179, 0.5357], ["C", "4a", 0.108, 0.4209, 0.236], ["C", "4a", 0.1113, 0.4811, 0.0416], ["C", "4a", 0.1311, 0.3539, 0.1423], ["C", "4a", 0.2505, 0.1389, 0.4167], ["C", "4a", 0.2561, 0.2241, 0.526], ["C", "4a", 0.2845, 0.2533, 0.3473], ["C", "4a", 0.2963, 0.4288, 0.5654], ["C", "4a", 0.3234, 0.4631, 0.3866], ["C", "4a", 0.3298, 0.4456, 0.9965], ["C", "4a", 0.3698, 0.2225, 0.04], ["C", "4a", 0.4605, 0.2696, 0.451], ["H", "4a", 0.0394, 0.1389, 0.3647], ["H", "4a", 0.0459, 0.3306, 0.8038], ["H", "4a", 0.1242, 0.3111, 0.3124], ["H", "4a", 0.1289, 0.4235, 0.9695], ["H", "4a", 0.1644, 0.1957, 0.1492], ["H", "4a", 0.2293, 0.1328, 0.579], ["H", "4a", 0.28, 0.1762, 0.2632], ["H", "4a", 0.3019, 0.5084, 0.1512], ["H", "4a", 0.3497, 0.4425, 0.8331], ["H", "4a", 0.3737, 0.1672, 0.1272], ["H", "4a", 0.4278, 0.1075, 0.7849], ["H", "4a", 0.436, 0.4372, 0.7662], ["H", "4a", 0.436, 0.1761, 0.6025], ["O", "4a", 0.0053, 0.0491, 0.6103], ["O", "4a", 0.4196, 0.2621, 0.73], ["O", "4a", 0.4538, 0.2282, 0.3498], ["N", "4a", 0.3982, 0.0933, 0.9754], ["N", "4a", 0.4342, 0.1161, 0.5202], ["Cl", "4a", 0.2007, 0.1164, 0.8645]], "relaxed_in": "r²SCAN+rVV10", "starting_structure": "a measured one from the Crystallography Open Database"}, "values": {"r²SCAN_gap_without_the_coupling_eV": 2.54, "r²SCAN_gap_with_the_coupling_eV": 2.54, "valence_top_at": "near k = (0.12, 0.37, −0.12)", "conduction_bottom_at": "zone-boundary point k = (1, 0, 0)", "valence_spin_splitting_meV": 0, "conduction_spin_splitting_meV": 0, "conduction_spin_splitting_coefficient_α_eV_Å": "under 0.05"}, "ground_state": {"method": "r²SCAN+rVV10", "program": "dft", "energy_above_hull_meV_per_atom": 273, "magnetic_order": "none"}, "notes_on_the_results": {"notes": ["Without the coupling, neither edge is a threefold level that lies clear of the other bands, so no split-off energy is given.", "Spins at the valence edge: the band's two branches lie within 1 meV of each other. The edge is a valley away from the k-points at which time reversal makes them meet, so it has no linear coefficient.", "Spins at the conduction edge: the band's two branches lie within 1 meV of each other. Near the zone-boundary point k = (1, 0, 0) they have no splitting that is linear in k, or one with a coefficient under 0.05 eV Å."]}, "run_times": {"this_property": ["r²SCAN single point, 2 runs (70 atoms): 18 s (25 k-points) and 27 s (60 k-points) on 16 vCPUs (Intel Xeon).", "r²SCAN single point with band energies, 4 runs (70 atoms, 25 k-points): from 23 s (bands at 11 k-points) to 55 s (bands at 39 k-points) on 16 vCPUs (Intel Xeon), summing to 2.5 min.", "r²SCAN+SOC single point with band energies (70 atoms, 25 k-points, with a search for the band edges over many further k-points): 4.3 min on 16 vCPUs (Intel Xeon).", "Together these used 2.0 vCPU-hours."]}}